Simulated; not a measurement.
{"formula": "Cd(H2PO4)2·2H2O", "space_group": "P2_1/c", "property": "relaxed structure and formation energy", "method": {"name": "r²SCAN+rVV10", "program": "dft", "known_error": "On layered crystals in our tests, it missed measured formation enthalpies by 0.08 eV per atom and volumes by 1.9% on average. Its competing phases and elements may have used any of our builds. Put on one zero, their energies agreed within 0.13 meV per atom in nine of ten, but about one magnetic run in fifty ended in another state."}, "notes": ["A learned potential took the relaxation's first steps, and DFT finished it. No distortion of lower symmetry was looked for, except any that an order of spins or orbitals brings, so the crystal may be unstable against one.", "The hull is built from a list of measured and predicted phases of these elements, in the same method. Most of those were relaxed by a learned potential and then loosely by DFT, which in a few left the potential's cell as it was.", "The formation energy leaves out zero-point energy, which matters with so much hydrogen.", "A label such as H1 counts that element's sites, in the structure's order.", "The formation energy is relative to hcp Cd, H₂ molecules, black P (measured enthalpies usually start from red P or else from white P, which lies higher) and O₂ molecules.", "Our list of phases has no other structure of this formula, so none was compared.", "The gap in r²SCAN+rVV10 is typically 20 to 30% too narrow, by our tests."], "structure": {"cell": {"a": 5.278, "b": 10.446, "c": 8.82, "beta": 125.3}, "sites": [["Cd", "2a", 0, 0, 0], ["H", "4e", 0.1315, 0.2272, 0.5193], ["H", "4e", 0.3702, 0.5792, 0.31], ["H", "4e", 0.3799, 0.0449, 0.7125], ["H", "4e", 0.4272, 0.6058, 0.0808], ["P", "4e", 0.0847, 0.7175, 0.8304], ["O", "4e", 0.043, 0.1765, 0.866], ["O", "4e", 0.1491, 0.6403, 0.3646], ["O", "4e", 0.1587, 0.1784, 0.6278], ["O", "4e", 0.3852, 0.6363, 0.9609], ["O", "4e", 0.5141, 0.0378, 0.2351]], "relaxed_in": "r²SCAN+rVV10", "before_relaxation": {"source": "a calculated one from the Materials Project", "space_group": "P2_1/c", "cell": {"a": 5.453, "b": 10.554, "c": 8.921, "beta": 123.42}, "sites": [["Cd", "2a", 0, 0, 0], ["H", "4e", 0.1252, 0.222, 0.5207], ["H", "4e", 0.3891, 0.5824, 0.3161], ["H", "4e", 0.4013, 0.0425, 0.7232], ["H", "4e", 0.4277, 0.611, 0.0706], ["P", "4e", 0.0838, 0.7175, 0.8275], ["O", "4e", 0.0392, 0.1795, 0.8666], ["O", "4e", 0.1453, 0.6406, 0.3614], ["O", "4e", 0.1464, 0.1731, 0.626], ["O", "4e", 0.3749, 0.6379, 0.9489], ["O", "4e", 0.498, 0.0399, 0.2292]]}}, "values": {"formation_energy_eV_per_atom": -1.591, "energy_above_hull_meV_per_atom": 0, "cohesive_energy_eV_per_atom": 4.24, "band_gap_eV": 5.13, "gap_is_direct": true, "least_direct_gap_eV": 5.13, "density_g_per_cm3": 2.87, "volume_Å3_per_atom": 9.45, "magnetic_order": "none", "dimensions_of_bonding": 2, "is_polar": false, "nearest_neighbours_Å": {"H–O": 0.99, "P–O": 1.51, "Cd–O": 2.27}, "neighbours": {"Cd": "6 O (2 at 2.27, 2 at 2.30 and 2 at 2.31 Å) [CdO₆ octahedron, angles 85 to 95°]", "H1, H2, H3 and H4": "1 O at 0.99 to 1.02 Å, facing 1 O at 1.53 to 1.69 Å (O–H···O 165 to 174°)", "P": "4 O (2 at 1.51, 1 at 1.57 and 1 at 1.58 Å)", "O1 and O2": "1 P at 1.51 Å and 1 Cd at 2.27 to 2.30 Å (P–O–Cd 129 to 136°)", "O3 and O4": "1 H at 1.00 to 1.02 Å and 1 P at 1.57 to 1.58 Å", "O5": "2 H at 0.99 and 1.00 Å (105° apart) and 1 Cd at 2.31 Å"}, "lowest_mixture_of_other_formulas": [{"formula": "(H3PO4)2·H2O", "space_group": "P2_1/c", "share_of_atoms": 0.452, "formation_energy_eV_per_atom": -1.559, "structure_is_from": "the Materials Project"}, {"formula": "Cd2P2O7·2H2O", "space_group": "P-1", "share_of_atoms": 0.405, "formation_energy_eV_per_atom": -1.784, "structure_is_by_analogy": true}, {"formula": "H2O", "space_group": "R-3", "share_of_atoms": 0.143, "formation_energy_eV_per_atom": -1.067, "structure_is_from": "the Materials Project"}], "energy_above_that_mixture_meV_per_atom": -11}, "measured": ["Measured on Cd(H2PO4)2(H2O)2 (triclinic): density 2.74 g/cm³ (288 K).", "Measured on Cd(H2PO4)2(H2O)2 (phase not stated): density 2.74 g/cm³."], "notes_on_the_results": {"notes": ["Through its 6 O, Cd shares corners with 4 P. Through its 4 O, P shares corners with 2 Cd.", "The strongest bonds, judged by their lengths, form layers, and the shortest contact between those is H–O at 1.63 Å. Between atoms other than H it is O–O at 2.62 Å.", "The relaxed crystal is itself among the listed phases, one from the Materials Project, and the Materials Project or the COD lists a sample in its space group.", "No moments survive from a start with parallel spins.", "The band gap is direct, at Γ."]}, "run_times": {"relaxation_and_ground_state": ["The learned potential PET-MAD, first guess at the structure, which DFT may not use (42 atoms): 16 s on 4 vCPUs (Intel Xeon).", "r²SCAN+rVV10 single point (42 atoms, 36 k-points, spin-polarised): 13 s on 16 vCPUs (AMD EPYC).", "r²SCAN+rVV10 relaxation, 2 runs (42 atoms): 13 s (108 k-points, 2 steps) and 24 s (36 k-points, 10 steps) on 16 vCPUs (AMD EPYC).", "r²SCAN+rVV10 single point with band energies, 2 runs (42 atoms, 36 k-points): 10 s (bands at 12 k-points) and 16 s (bands at 76 k-points) on 16 vCPUs (AMD EPYC).", "Together these used 21 vCPU-minutes."]}}